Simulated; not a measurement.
{"formula": "C10H10BiBr5N2", "space_group": "P-1", "property": "effective masses", "method": {"name": "r²SCAN+rVV10 without spin–orbit coupling or phonons, as the bare bands' conductivity masses, averaged over each edge's carriers at 300 K", "program": "The DFT code and BoltzTraP2 26.3.1"}, "notes": ["A carrier's mass is the harmonic mean over directions.", "The distance to the next band is the least at one k-point, among the states within 0.1 eV of the edge.", "A density-of-states mass gives the effective density of states at 300 K, and can lie under the conductivity mass where a band isn't parabolic.", "Spin–orbit coupling on its heavy atoms can change the masses markedly.", "Coordinates of k are in the reciprocal axes of the conventional cell."], "caution": "The crystal's structure or ground state is in some doubt; see the notes after the results.", "structure": {"cell": {"a": 8.44, "b": 10.18, "c": 11.13, "alpha": 113.22, "beta": 101.46, "gamma": 99.74}, "sites": [["N", "2i", 0.1501, 0.2307, 0.4442], ["N", "2i", 0.2698, 0.3633, 0.1288], ["H", "2i", 0.0537, 0.954, 0.6339], ["H", "2i", 0.0831, 0.691, 0.7894], ["H", "2i", 0.0759, 0.1744, 0.0631], ["H", "2i", 0.2131, 0.8188, 0.4876], ["H", "2i", 0.2117, 0.5725, 0.6812], ["H", "2i", 0.2149, 0.1705, 0.3842], ["H", "2i", 0.3229, 0.7086, 0.355], ["H", "2i", 0.3349, 0.3042, 0.0686], ["H", "2i", 0.35, 0.4184, 0.5259], ["H", "2i", 0.4607, 0.5553, 0.1986], ["Bi", "2i", 0.4336, 0.9346, 0.1565], ["C", "2i", 0.0036, 0.8377, 0.562], ["C", "2i", 0.0159, 0.6089, 0.3883], ["C", "2i", 0.0365, 0.3703, 0.2137], ["C", "2i", 0.0894, 0.7593, 0.4789], ["C", "2i", 0.1052, 0.523, 0.2978], ["C", "2i", 0.1216, 0.2923, 0.1299], ["C", "2i", 0.1449, 0.4575, 0.6138], ["C", "2i", 0.2257, 0.3745, 0.5291], ["C", "2i", 0.261, 0.5916, 0.2936], ["C", "2i", 0.3411, 0.5089, 0.2075], ["Br", "2i", 0.1331, 0.8756, 0.216], ["Br", "2i", 0.2565, 0.9943, 0.9241], ["Br", "2i", 0.3688, 0.6368, 0.965], ["Br", "2i", 0.3781, 0.1217, 0.6468], ["Br", "2i", 0.5021, 0.2474, 0.3434]], "relaxed_in": "r²SCAN+rVV10", "starting_structure": "a measured one from the Crystallography Open Database"}, "values": {"electron_mass_mₑ": 7.6, "electron_masses_by_direction_mₑ": {"at 12° from [1−11]": 5.6, "at 20° from a": 6.4, "at 10° from [111]": 16}, "electron_density_of_states_mass_mₑ": 5.3, "effective_density_of_conduction_states_at_300_K_per_cm3": 3e+20, "conduction_bottom_at": "zone-boundary point k = (0.5, −0.5, 0.5)", "distance_to_the_next_conduction_band_eV": 0.24, "hole_mass_mₑ": 14, "hole_masses_by_direction_mₑ": {"at 14° from a": 7.3, "at 13° from the normal to the ab plane": 24, "at 19° from the normal to the ac plane": 32}, "hole_density_of_states_mass_mₑ": 9.0, "effective_density_of_valence_states_at_300_K_per_cm3": 6.8e+20, "valence_top_at": "zone-boundary point k = (0.5, −0.5, 0)", "distance_to_the_next_valence_band_eV": 0.01}, "ground_state": {"method": "r²SCAN+rVV10", "program": "dft", "energy_above_hull_meV_per_atom": 162, "magnetic_order": "none"}, "notes_on_the_results": {"notes": ["The remaining notes are on the crystal's structure and ground state.", "In our tests on crystals of molecules, so narrow a gap in r²SCAN+rVV10 was typically 25 to 40% narrower than HSE06's, which may itself be too narrow."], "on_the_method": {"known_error": "We have no test on crystals of molecules or on bands as narrow as its electrons' and holes', whose masses depend strongly on the functional, and whose real carriers often hop as small polarons."}}, "run_times": {"this_property": ["r²SCAN+rVV10 single point with band energies, 5 runs (56 atoms, 12 k-points): from 12 s (bands at 42 k-points) to 2.5 min (bands at 320 k-points) on 16 vCPUs, summing to 5.3 min.", "BoltzTraP2, band interpolation and Boltzmann transport (56 atoms, 8 bands, 297 irreducible k-points): 3 s on 4 vCPUs (Intel Xeon).", "Together these used 85 vCPU-minutes."]}}